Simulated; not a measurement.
{"formula": "C3H11AlOSi", "space_group": "C2/c", "property": "phonon spectrum", "method": {"name": "harmonic phonons by finite displacements in r²SCAN+rVV10", "program": "Our DFT code for the forces and phonopy 4.13 for the interpolation, with our own scripts for the force constants and sums", "known_error": "In our tests of r²SCAN, 11 of 136 crystals with a measured structure had an imaginary mode, and in 7 crystals whose lowest mode was at 20i to 73i cm⁻¹, VASP's lay within 9 cm⁻¹ of it."}, "notes": ["The LO–TO splitting is from Born charges and ε∞ found by perturbation theory in our DFT code with r²SCAN.", "The zone's boundary is listed only where a wave doubles the cell.", "A negative frequency is an imaginary one.", "Wavevectors q are in the reciprocal axes of the conventional cell.", "The remaining notes are on the crystal's structure and ground state.", "The gap in r²SCAN+rVV10 is typically 20 to 30% too narrow, by our tests."], "caution": "Some of these results are doubtful; see the notes after them.", "structure": {"cell": {"a": 19.071, "b": 7.558, "c": 9.619, "beta": 99.14}, "sites": [["Al", "8f", 0.0052, 0.1253, 0.1105], ["H", "8f", 0.0331, 0.3202, 0.0927], ["H", "8f", 0.0587, 0.1064, 0.291], ["H", "8f", 0.0707, 0.3642, 0.7894], ["H", "8f", 0.1038, 0.1744, 0.8856], ["H", "8f", 0.1127, 0.4463, 0.5078], ["H", "8f", 0.1621, 0.3438, 0.8519], ["H", "8f", 0.155, 0.2901, 0.4124], ["H", "8f", 0.1842, 0.1157, 0.2344], ["H", "8f", 0.2035, 0.3969, 0.5605], ["H", "8f", 0.207, 0.0682, 0.0674], ["H", "8f", 0.249, 0.0472, 0.7174], ["Si", "8f", 0.1288, 0.1655, 0.639], ["C", "8f", 0.1147, 0.2699, 0.8068], ["C", "8f", 0.1519, 0.3397, 0.5178], ["C", "8f", 0.1985, -0.0094, 0.6672], ["O", "8f", 0.0529, 0.0689, 0.5619]], "relaxed_in": "r²SCAN+rVV10", "starting_structure": "a measured one from the Crystallography Open Database"}, "values": {"has_imaginary_modes": null, "highest_frequency_cm-1": 3120, "optical_frequencies_at_gamma_cm-1": [12, 15, 41, 67, 68, 74, 74, 78, 80, 85, 85, 91, 100, 108, 117, 124, 127, 137, 143, 158, 158, 162, 163, 165, 168, 169, 176, 178, 182, 189, 195, 195, 201, 201, 203, 212, 214, 214, 215, 218, 221, 222, 232, 237, 239, 242, 255, 260, 261, 269, 294, 301, 304, 315, 316, 329, 342, 391, 400, 401, 450, 450, 487, 506, 515, 543, 552, 575, 624, 625, 627, 629, 642, 642, 645, 646, 655, 665, 665, 665, 669, 691, 691, 697, 697, 698, 701, 703, 704, 759, 762, 764, 764, 767, 769, 774, 780, 785, 791, 814, 816, 842, 844, 851, 851, 851, 856, 859, 860, 862, 864, 865, 869, 883, 884, 931, 953, 1093, 1103, 1251, 1253, 1255, 1255, 1259, 1261, 1266, 1272, 1275, 1275, 1277, 1284, 1313, 1318, 1420, 1422, 1427, 1427, 1430, 1431, 1431, 1435, 1436, 1436, 1439, 1439, 1440, 1443, 1445, 1447, 1448, 1450, 1452, 1454, 1456, 1459, 1460, 1463, 1655, 1666, 1669, 1679, 1898, 1902, 1906, 1912, 3010, 3011, 3012, 3012, 3019, 3020, 3020, 3020, 3023, 3023, 3024, 3024, 3092, 3092, 3093, 3093, 3097, 3097, 3098, 3098, 3099, 3100, 3100, 3100, 3100, 3101, 3102, 3102, 3109, 3110, 3110, 3110, 3120, 3120, 3120, 3120], "frequencies_at_zone_boundary_cm-1": {"q = (1, 0, 0)": [-16, -10, 32, 33, 48, 51, 54, 54, 67, 74, 75, 79, 79, 85, 88, 102, 112, 114, 124, 125, 144, 150, 150, 155, 161, 164, 169, 171, 172, 178, 178, 183, 183, 197, 197, 202, 202, 204, 208, 209, 214, 215, 219, 220, 226, 230, 235, 238, 242, 256, 259, 266, 271, 294, 301, 307, 309, 321, 329, 342, 390, 400, 402, 448, 451, 494, 506, 518, 543, 552, 575, 625, 625, 627, 633, 642, 642, 645, 646, 654, 664, 665, 665, 669, 690, 692, 696, 696, 698, 702, 702, 705, 759, 763, 765, 765, 767, 770, 770, 780, 784, 792, 812, 834, 844, 846, 850, 851, 854, 855, 859, 860, 864, 865, 872, 884, 884, 885, 932, 953, 1101, 1111, 1251, 1253, 1255, 1256, 1259, 1262, 1267, 1272, 1274, 1275, 1278, 1285, 1313, 1318, 1419, 1423, 1424, 1428, 1428, 1432, 1433, 1434, 1435, 1437, 1439, 1439, 1440, 1443, 1445, 1448, 1450, 1451, 1451, 1455, 1456, 1457, 1458, 1463, 1661, 1666, 1669, 1680, 1899, 1902, 1906, 1912, 3010, 3012, 3012, 3012, 3020, 3020, 3020, 3020, 3023, 3023, 3024, 3024, 3092, 3092, 3093, 3093, 3097, 3097, 3098, 3098, 3099, 3099, 3100, 3100, 3101, 3101, 3102, 3102, 3110, 3110, 3110, 3110, 3120, 3120, 3120, 3120], "q = (1/2, 1/2, 0)": [-8, 23, 35, 46, 51, 51, 54, 55, 60, 72, 74, 76, 78, 84, 92, 96, 106, 117, 122, 133, 136, 147, 151, 153, 162, 165, 168, 173, 174, 175, 178, 180, 183, 195, 199, 200, 201, 202, 208, 212, 214, 217, 218, 222, 224, 232, 236, 241, 246, 252, 262, 262, 272, 294, 302, 306, 311, 316, 330, 341, 390, 400, 403, 449, 450, 486, 506, 516, 542, 553, 575, 623, 627, 628, 628, 639, 640, 641, 647, 657, 663, 666, 669, 669, 692, 694, 695, 695, 699, 701, 701, 703, 759, 763, 765, 766, 766, 768, 772, 781, 785, 792, 814, 819, 846, 848, 848, 851, 854, 857, 858, 860, 861, 864, 866, 868, 887, 906, 937, 953, 1095, 1098, 1252, 1253, 1255, 1256, 1262, 1262, 1271, 1273, 1275, 1276, 1279, 1280, 1313, 1318, 1422, 1422, 1427, 1428, 1429, 1430, 1432, 1433, 1434, 1436, 1437, 1438, 1439, 1443, 1445, 1446, 1449, 1450, 1454, 1455, 1455, 1456, 1463, 1465, 1656, 1666, 1669, 1674, 1902, 1904, 1910, 1912, 3011, 3011, 3012, 3012, 3019, 3020, 3020, 3020, 3023, 3023, 3024, 3024, 3092, 3092, 3093, 3093, 3097, 3097, 3098, 3098, 3099, 3099, 3100, 3100, 3101, 3101, 3102, 3103, 3109, 3110, 3110, 3110, 3120, 3120, 3120, 3120], "q = (1, 0, 1/2)": [30, 30, 50, 50, 52, 52, 57, 57, 66, 66, 66, 66, 80, 80, 92, 92, 117, 117, 127, 127, 139, 139, 148, 148, 160, 160, 167, 167, 178, 178, 181, 181, 190, 190, 197, 197, 204, 204, 213, 213, 216, 216, 219, 219, 230, 230, 237, 237, 250, 250, 264, 264, 283, 283, 308, 308, 312, 312, 333, 333, 390, 390, 429, 429, 462, 462, 534, 534, 556, 556, 605, 605, 629, 629, 635, 635, 643, 643, 646, 646, 665, 665, 668, 668, 694, 694, 696, 696, 698, 698, 703, 703, 760, 760, 766, 766, 769, 769, 776, 776, 788, 788, 819, 819, 847, 847, 851, 851, 856, 856, 862, 862, 863, 863, 871, 871, 883, 883, 941, 941, 1105, 1105, 1252, 1252, 1255, 1255, 1263, 1263, 1265, 1265, 1277, 1277, 1281, 1281, 1316, 1316, 1421, 1421, 1424, 1424, 1432, 1432, 1435, 1435, 1436, 1436, 1440, 1440, 1441, 1441, 1446, 1446, 1450, 1450, 1455, 1455, 1456, 1456, 1460, 1460, 1667, 1667, 1675, 1675, 1899, 1899, 1910, 1910, 3011, 3011, 3012, 3012, 3020, 3020, 3020, 3020, 3023, 3023, 3024, 3024, 3092, 3092, 3093, 3093, 3097, 3097, 3098, 3098, 3099, 3099, 3100, 3100, 3101, 3101, 3102, 3102, 3110, 3110, 3110, 3110, 3120, 3120, 3120, 3120], "q = (1/2, 1/2, 1/2)": [35, 39, 41, 44, 50, 51, 55, 56, 60, 63, 71, 72, 80, 89, 92, 94, 110, 112, 129, 132, 136, 141, 141, 147, 159, 163, 171, 171, 175, 179, 181, 183, 185, 191, 195, 197, 206, 206, 207, 210, 214, 217, 219, 220, 229, 231, 236, 238, 250, 252, 265, 266, 284, 284, 307, 308, 309, 311, 332, 334, 390, 391, 427, 427, 462, 462, 535, 536, 554, 554, 594, 596, 629, 629, 633, 633, 643, 643, 647, 648, 665, 667, 667, 668, 694, 694, 696, 696, 699, 700, 700, 701, 761, 763, 764, 765, 768, 768, 773, 776, 790, 791, 815, 818, 848, 848, 852, 852, 855, 857, 858, 858, 860, 864, 864, 869, 892, 895, 943, 944, 1098, 1100, 1253, 1253, 1253, 1255, 1266, 1267, 1268, 1269, 1276, 1277, 1277, 1278, 1316, 1316, 1420, 1421, 1425, 1426, 1432, 1432, 1433, 1434, 1434, 1435, 1438, 1438, 1441, 1443, 1444, 1445, 1451, 1451, 1452, 1452, 1456, 1458, 1462, 1463, 1665, 1665, 1669, 1670, 1903, 1903, 1910, 1910, 3011, 3011, 3011, 3012, 3020, 3020, 3020, 3020, 3023, 3023, 3024, 3024, 3092, 3092, 3093, 3093, 3097, 3098, 3098, 3098, 3099, 3099, 3100, 3100, 3101, 3102, 3102, 3102, 3110, 3110, 3110, 3110, 3120, 3120, 3120, 3120], "q = (0, 0, 1/2)": [36, 36, 46, 46, 51, 51, 56, 56, 60, 60, 75, 75, 80, 80, 90, 90, 119, 119, 125, 125, 143, 143, 145, 145, 157, 157, 172, 172, 173, 173, 184, 184, 188, 188, 197, 197, 206, 206, 208, 208, 216, 216, 222, 222, 229, 229, 238, 238, 249, 249, 264, 264, 283, 283, 308, 308, 311, 311, 332, 332, 390, 390, 429, 429, 462, 462, 535, 535, 557, 557, 611, 611, 629, 629, 637, 637, 644, 644, 647, 647, 665, 665, 668, 668, 695, 695, 697, 697, 698, 698, 701, 701, 763, 763, 765, 765, 769, 769, 778, 778, 789, 789, 817, 817, 846, 846, 852, 852, 855, 855, 858, 858, 864, 864, 874, 874, 884, 884, 942, 942, 1108, 1108, 1252, 1252, 1256, 1256, 1263, 1263, 1265, 1265, 1276, 1276, 1282, 1282, 1316, 1316, 1420, 1420, 1427, 1427, 1428, 1428, 1436, 1436, 1436, 1436, 1440, 1440, 1442, 1442, 1445, 1445, 1449, 1449, 1452, 1452, 1457, 1457, 1461, 1461, 1667, 1667, 1675, 1675, 1899, 1899, 1910, 1910, 3011, 3011, 3012, 3012, 3020, 3020, 3020, 3020, 3023, 3023, 3024, 3024, 3092, 3092, 3093, 3093, 3097, 3097, 3098, 3098, 3099, 3099, 3100, 3100, 3101, 3101, 3102, 3102, 3110, 3110, 3110, 3110, 3120, 3120, 3120, 3120]}, "dispersion_cm-1": {"(ζ, 0, 0)": {"ζ = 0": [0, 0, 0, 12, 15, 41, 67, 68, 74, 74, 78, 80, 85, 85, 91, 100, 108, "…", 3110, 3110, 3120, 3120, 3120, 3120], "ζ = 1/2*": [-10, 6, 20, 24, 32, 41, 64, 64, 70, 75, 76, 78, 84, 85, 89, 100, "…", 3110, 3110, 3120, 3120, 3120, 3120], "ζ = 1": [-16, -10, 32, 33, 48, 51, 54, 54, 67, 74, 75, 79, 79, 85, 88, 102, "…", 3110, 3110, 3110, 3120, 3120, 3120, 3120]}, "(0, ζ, 0)": {"ζ = 0": [0, 0, 0, 12, 15, 41, 67, 68, 74, 74, 78, 80, 85, 86, 91, 100, 108, "…", 3110, 3110, 3120, 3120, 3120, 3120], "ζ = 1/2*": [13, 15, 41, 45, 46, 51, 54, 56, 59, 71, 76, 77, 77, 86, 87, "…", 3110, 3110, 3120, 3120, 3120, 3120], "ζ = 1": [-16, -10, 32, 33, 48, 51, 54, 54, 67, 74, 75, 79, 79, 85, 88, 102, "…", 3110, 3110, 3110, 3120, 3120, 3120, 3120]}, "(0, 0, ζ)": {"ζ = 0": [0, 0, 0, 12, 15, 41, 67, 68, 74, 74, 78, 80, 85, 85, 91, 100, 108, "…", 3110, 3110, 3120, 3120, 3120, 3120], "ζ = 1/4*": [20, 22, 27, 32, 40, 46, 62, 64, 66, 71, 75, 78, 83, 84, 87, "…", 3110, 3110, 3120, 3120, 3120, 3120], "ζ = 1/2": [36, 36, 46, 46, 51, 51, 56, 56, 60, 60, 75, 75, 80, 80, 90, 90, 119, 119, 125, 125, 143, 143, 145, 145, 157, 157, 172, 172, 173, 173, "…", 3102, 3102, 3110, 3110, 3110, 3110, 3120, 3120, 3120, 3120]}}, "density_of_states": {"bin_width_cm-1": 200, "percent_of_modes": [17, 13, 4, 15, 9, 1, 7, 12, 2, 2, 0, 0, 0, 0, 0, 18], "percent_imaginary": 0.1}, "mean_frequency_cm-1": null, "zero_point_energy_meV_per_atom": null, "vibrational_entropy_J_per_K_mol_atoms": null, "isochoric_heat_capacity_J_per_K_mol_atoms": null}, "ground_state": {"method": "r²SCAN+rVV10", "program": "our DFT code", "energy_above_hull_meV_per_atom": 81, "magnetic_order": "none"}, "notes_on_the_results": {"notes": ["The force constants are from frozen waves at 6 distinct wavevectors, on a superlattice that is at least 15 Å across. One more wave was calculated, where the interpolation was imaginary. One further wave was calculated apart, and the interpolation doesn't use it.", "It isn't settled whether any mode is imaginary. The lowest calculated mode is 16i cm⁻¹ at the zone-boundary point q = (1, 0, 0). That mode's stiffness is within the calculation's noise of zero. It has 57% of its kinetic energy on C and 28% on H. H moves furthest.", "The optical frequencies at Γ are without the shift of the longitudinal modes, which takes none above the highest.", "The sums over the modes don't count as values, since they need every mode to be real, which is in doubt. With every imaginary mode taken as a real one of the same size, the sums over the zone give a mean frequency of 1140 cm⁻¹, a zero-point energy of 212.0 meV per atom, and at 298 K an entropy of 11.6 and a heat capacity of 10.2 J/(K·mol of atoms). The lowest gap in the spectrum runs from 342 to 389 cm⁻¹.", "The dispersion's lines are in the reciprocal axes of the conventional cell, and run from Γ up to the wave that doubles the primitive cell. A point with * is interpolated, which is least sure for the lowest branches, and can make a real mode imaginary. At ζ = 0 the longitudinal modes have their shift for that direction. Here the interpolation may well make the lowest modes too soft. Only the lowest and the highest modes are listed, and … stands for the rest.", "The remaining notes are on the crystal's structure and ground state.", "Its volume ends 7% smaller than in the measured structure from which it began. The calculation leaves out thermal and zero-point expansion."]}, "run_times": {"this_property": ["Our DFT code, r²SCAN+rVV10 single point, 617 runs: from 16 s (68 atoms, 32 k-points) to 4.7 min (544 atoms, 3 k-points) on 16 vCPUs, summing to 9.7 h.", "Our DFT code, r²SCAN DFPT permittivity and Born charges with their ground state (68 atoms, 15 k-points, further k-points of its own for the field's response): 47 s on 16 vCPUs (Intel Xeon).", "phonopy, phonon spectrum and thermal properties from given force constants (68 atoms): 39 s on 4 vCPUs (AMD EPYC).", "phonopy, phonon density of states from given force constants (68 atoms): 12 s on 4 vCPUs (AMD EPYC).", "phonopy, phonon dispersion from given force constants (68 atoms): 4 s on 4 vCPUs (AMD EPYC).", "Together these used 156 vCPU-hours."]}}